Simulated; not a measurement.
{"formula": "Na2CuP", "space_group": "Cmcm", "property": "band gap under pressure", "method": {"name": "r²SCAN, from cells of slightly less and more volume with the shape and atoms relaxed, at 0 K", "program": "dft", "known_error": "In our tests of r²SCAN on nine mostly stiff crystals without moments, the gap's dE/d ln V was on average 1.0 eV from the measured one and its dE/dP 7 meV per GPa, though a soft crystal's error per GPa can be many times that."}, "caution": "Some of these results are doubtful; see the notes after them.", "structure": {"cell": {"a": 8.632, "b": 6.928, "c": 5.186}, "sites": [["Na", "8g", 0.1728, 0.3573, 0.25], ["Cu", "4a", 0, 0, 0], ["P", "4c", 0, 0.7398, 0.25]], "relaxed_in": "r²SCAN", "starting_structure": "a measured one from the Crystallography Open Database"}, "values": {"gap_slope_with_pressure_meV_per_GPa": -18.5, "gap_slope_with_log_volume_eV": 0.69, "least_direct_gap_slope_with_log_volume_eV": 0.1, "hydrostatic_bulk_modulus_GPa": 37.4}, "ground_state": {"method": "r²SCAN", "program": "dft", "energy_above_hull_meV_per_atom": 0, "band_gap_eV": 0.82, "magnetic_order": "none"}, "notes_on_the_results": {"notes": ["With 2% less and more volume (steps of 0.02 in ln V), and the shape and atoms relaxed, the pressure changes by +0.78 and −0.72 GPa, which is a bulk modulus of 37.4 GPa. Each 1% of volume changes a by 0.41%, b by 0.26% and c by 0.33%.", "The r²SCAN gap changes by −14 meV when squeezed and by +14 meV when stretched, so dE/d ln V is 0.69 eV and dE/dP is −18.5 meV per GPa.", "The least direct gap changes by −2 meV when squeezed and by +2 meV when stretched, so its dE/d ln V is 0.10 eV and its dE/dP is −2.8 meV per GPa.", "A slope of under 1 eV in the volume is within the method's error, so even its sign is unsure.", "The remaining notes are on the crystal's structure and ground state.", "At its size, the gap in r²SCAN is typically 20 to 40% too narrow, by our tests, and can be under half the real one."]}, "run_times": {"this_property": ["r²SCAN relaxation in a fixed cell, 6 runs (8 atoms, 240 k-points): from 5 s (1 step) to 13 s (4 steps) on 16 vCPUs (AMD EPYC), summing to 53 s.", "r²SCAN single point with band energies, 3 runs (8 atoms, bands at 56 k-points): from 8 s (150 k-points) to 9 s (144 k-points) on 4 vCPUs (AMD EPYC), summing to 25 s.", "Together these used 16 vCPU-minutes."]}}